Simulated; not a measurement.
{"formula": "LaRh2O6", "space_group": "P-31m", "property": "band gap and magnetic moments under pressure", "method": {"name": "r²SCAN, from cells of slightly less and more volume with the shape and atoms relaxed, at 0 K", "program": "dft", "known_error": "In our tests of r²SCAN on nine mostly stiff crystals without moments, the gap's dE/d ln V was on average 1.0 eV from the measured one and its dE/dP 7 meV per GPa, though a soft crystal's error per GPa can be many times that, and those tests say nothing of a magnet's slopes."}, "notes": ["The remaining notes are on the crystal's structure and ground state.", "r²SCAN can choose the wrong magnetic order, or give one to a crystal that really has none."], "caution": "Some of these results are doubtful; see the notes after them.", "values": {"gap_slope_with_pressure_meV_per_GPa": -0.8, "gap_slope_with_log_volume_eV": 0.11, "least_direct_gap_slope_with_log_volume_eV": -0.13, "log_moment_slope_with_log_volume": 0.31, "hydrostatic_bulk_modulus_GPa": 144}, "structure": {"cell": {"a": 5.188, "c": 5.146}, "sites": [["La", "1a", 0, 0, 0], ["Rh", "2d", "1/3", "2/3", 0.5], ["O", "6k", 0.3691, 0, 0.2916]], "relaxed_in": "r²SCAN", "starting_structure": "a calculated one from the Alexandria database"}, "ground_state": {"method": "r²SCAN", "program": "dft", "energy_above_hull_meV_per_atom": 62, "band_gap_eV": 0.18, "magnetic_order": "antiferromagnetic"}, "notes_on_the_results": {"notes": ["With 1% less and more volume (steps of 0.01 in ln V), and the shape and atoms relaxed, in the same magnetic order, the pressure changes by +1.47 and −1.41 GPa, which is a bulk modulus of 144 GPa. Each 1% of volume changes a by 0.21% and c by 0.58%.", "The r²SCAN gap changes by −1 meV when squeezed and by +1 meV when stretched, so dE/d ln V is 0.11 eV and dE/dP is −0.8 meV per GPa.", "The least direct gap changes by +1 meV when squeezed and by −2 meV when stretched, so its dE/d ln V is −0.13 eV and its dE/dP is 0.9 meV per GPa.", "The integral of the spin density's size, which is 0.33 μB per atom, changes by −0.32% when squeezed and by +0.30% when stretched, so d ln m/d ln V is 0.31.", "A slope of under 1 eV in the volume is within the method's error, so even its sign is unsure.", "The remaining notes are on the crystal's structure and ground state.", "Without a U, the gap in r²SCAN of a compound with moments on an open d shell can be several times too narrow.", "The ground state leaves out spin–orbit coupling, which is strong on Rh, and can change or remove the moments, and with them the order and any gap."]}, "run_times": {"this_property": ["r²SCAN relaxation in a fixed cell, 5 runs (18 atoms, 196 k-points, spin-polarised): from 14 s (1 step) to 26 s (3 steps) on 16 vCPUs (AMD EPYC), summing to 98 s.", "r²SCAN single point with band energies, 3 runs (18 atoms, 196 k-points, bands at 74 k-points, spin-polarised): 15 to 17 s each on 16 vCPUs (AMD EPYC), summing to 49 s.", "Together these used 39 vCPU-minutes."]}}